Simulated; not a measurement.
{"film": "amorphous In–Ga–Zn oxide (In:Ga:Zn = 10:1:1)", "defect": "two H in an oxygen vacancy", "method": "Plane-wave PAW DFT in VASP 6.6.1, with the potentials In_d, Ga_d_GW, Zn, O and H, at 450 eV, in a periodic amorphous cell of about 72 metal atoms, made self-consistent at the one k-point (¼, ¼, ¼). Each run begins with a rough one in PBEsol, which in a charged cell gives a BRMIX warning, as it starts from neutral atoms. Every run is a single point at a structure that r²SCAN relaxed in our DFT code, in a cell that a learned potential had quenched. A defect's structure is a minimum from a search about one site. It needn't be the lowest there, nor its charge the stable one. The cell has one defect for about 100 O, and a uniform background cancels any charge. Its O are matched to the perfect film's by the least movement, which also names any vacant site, and a distance from the defect is from the nearest of that site and its H. r²SCAN and LAK are meta-GGAs, and HSE06 is a screened hybrid. A quadrupole coupling, as NMR sees it, is C_Q = eQV_zz/h, where V_zz is the largest principal value in size of the electric field gradient at the nucleus, with the atoms at rest and no spin. η is that tensor's asymmetry, from 0 to 1, and near 1 the sign of C_Q means little. Q is 2.85783 for ²H, −25.58 for ¹⁷O, 772 for ¹¹⁵In, 107 for ⁷¹Ga and 122 for ⁶⁷Zn, in mb (Pyykkö, Mol. Phys. 116, 1328, 2018), the last good to 8%. The cores are frozen, so their polarisation is left out. The atoms described are any H, any hydroxyl's O, the nearest metal to any H on metal and, where electrons are trapped, the nearby metal or pair of metals whose spheres gain most s electrons in r²SCAN. Beside an H, those must also match the metals that hold the electrons in our DFT code. If that leaves no O or no metal, the most changed one is added, which is that within 4 Å whose 1s level the defect moves most, up or down. In, Ga and Zn count as bonded to O within 2.65, 2.35 and 2.5 Å, and to H within 2.45, 2.2 and 2.25, and H to O within 1.3.", "film's_making": "The film is modelled by 7 cubic, periodic and stoichiometric cells of 177 atoms, with no surface and no hydrogen of their own. A learned potential cooled each from a melt, at 30 K/ps from 1,900 to 700 K, at no pressure. Most compositions were cooled more slowly, but those like this one then tend to crystallise. 1 more of this film's cells was dropped for beginning to crystallise. r²SCAN relaxed the cells to zero pressure, though a cube keeps a shear stress of about 1 GPa, and aged them: it put a vacancy (neutral, and +2) or a proton at each O, or a hydride beside each metal atom, relaxed, undid that and relaxed again, and kept any form that was over 0.04 eV lower with no O–O or metal–metal bond. A wider search can still find lower ones. A sputtered or ALD film isn't made so, and its structure may differ.", "known_errors": "Against PySCF's r²SCAN with all electrons in 11 small molecules, the gradients at In, Ga and Zn were on average 10 to 12% too small with the usual potentials, and 2 to 4% with semicore ones, which free the next s and p shells. With either they were about 4% too small at O, and 3% too large at H. In four cells of amorphous InGaZnO₄, semicore potentials raised In's by 10%, Ga's by 9% and Zn's by 4%. No value here is corrected for that. In five defects' cells with the usual potentials, a cutoff of 600 eV or four k-points moved an element's in r²SCAN by under 1% on average. No larger cell was tried, and no second code has repeated a film.", "lab_check": "Against seven measured couplings of Zn, Ga and O in crystalline oxides and hydroxides, r²SCAN's median miss was 20%, which misses our bar of 15%, LAK's 20% and HSE06's 18%. r²SCAN's were 20 to 26% too small at three Ga, 43% at the one Zn, and up to 17% too large at three O. With semicore potentials, which we tried afterwards, its median miss was 18%. We found none at In or H, or in a film.", "series": "Quadrupole couplings: pairs of H in oxygen vacancies in amorphous In–Ga–Zn oxide (In:Ga:Zn = 10:1:1)", "cell": {"name": "cell 7, site 116", "atoms_with_no_defect": "In60 Ga6 Zn6 O105", "side_Å": 13.43, "film's_density_g/cm³": 6.57}, "charge": "+2", "hydrogen_is": "one H on metal and a hydroxyl", "metals_about_the_vacant_site_in_the_perfect_film": "In3Ga", "atoms_within_4_Å_of_the_defect_or_described_below,_by_their_numbers_in_this_cell,_xyz_in_Å": "the vacant site: -0.06 -0.29 0.16; H 176: 0.00 0.00 0.00; H 177: 3.02 -2.69 0.54; O 84: 3.64 -2.89 1.28; Ga 62: -0.47 1.30 0.92; O 87: 1.48 -2.28 -0.53; In 16: 1.08 -0.54 -1.72; In 32: -2.29 -0.70 -0.89; Zn 68: 2.81 -4.16 2.57; O 96: -2.43 1.05 0.15; O 81: 1.42 1.69 1.56; In 51: 0.13 -2.95 0.91; O 168: -1.01 -0.80 -2.48; In 24: 4.88 -1.10 -0.85; O 156: -1.77 -2.51 -0.02; O 74: -0.92 0.95 2.68; O 78: 4.54 -0.22 1.00; O 82: 4.29 -2.61 -2.15; In 5: 4.34 -1.29 2.82; In 2: 2.35 -3.32 -2.31; In 41: 5.61 -4.00 1.39; O 160: 0.75 1.34 -2.64; O 104: -0.65 3.04 0.33; O 75: 0.89 -4.01 2.61; O 139: -1.07 -2.17 2.71; O 122: 2.58 -5.87 1.45; O 130: 4.97 -5.23 -0.40; O 77: 3.06 0.27 -1.39; In 22: 3.13 1.32 0.46; O 120: 6.36 -2.82 -0.29; O 129: 3.21 -2.58 4.03; O 105: 1.91 -5.22 -1.69; O 124: 6.13 -2.35 2.57; Zn 71: -2.74 -2.52 1.72; In 31: 3.17 -6.39 -0.54; O 163: 4.51 -5.04 3.21", "about_this_form": ["The film doesn't go back once this defect is undone, so its changes include a lasting rearrangement."], "nuclei": [{"nucleus": "²H of atom 176", "is": "an H on metal", "neighbours_(and_how_many_O_each_metal_has)": "Ga at 1.66 Å (4 O), In at 2.10 Å (5 O); nearest O at 2.65 and 2.70 Å", "C_Q_MHz": {"r²SCAN": 0.065, "LAK": 0.068, "HSE06": 0.066}, "η": {"r²SCAN": 0.12, "LAK": 0.13, "HSE06": 0.13}}, {"nucleus": "²H of atom 177", "is": "a hydroxyl's H", "neighbours_(and_how_many_O_each_metal_has)": "nearest O at 0.979 and 1.93 Å; its O has Zn at 2.00 Å (5 O), In at 2.26 Å (6 O), In at 2.33 Å (6 O)", "C_Q_MHz": {"r²SCAN": 0.251, "LAK": 0.251, "HSE06": 0.252}, "η": {"r²SCAN": 0.04, "LAK": 0.04, "HSE06": 0.04}}, {"nucleus": "¹⁷O of atom 84", "is": "a hydroxyl's O", "neighbours_(and_how_many_O_each_metal_has)": "Zn at 2.00 Å (5 O), In at 2.26 Å (6 O), In at 2.33 Å (6 O); H at 0.979 Å", "from_the_defect_Å": 0.98, "in_the_perfect_film": "Zn at 1.91 Å (4 O), In at 2.13 Å (6 O), In at 2.21 Å (5 O), In at 2.50 Å (6 O)", "moved_from_there_Å": 0.31, "in_the_perfect_film_in_r²SCAN": {"C_Q_MHz": 2.03, "η": 0.62}, "C_Q_MHz": {"r²SCAN": -6.46, "LAK": -6.63, "HSE06": -6.55}, "η": {"r²SCAN": 0.07, "LAK": 0.04, "HSE06": 0.06}}, {"nucleus": "⁷¹Ga of atom 62", "is": "the nearest metal to an H on metal", "neighbours": "O at 1.85, 1.85, 2.03 and 2.12 Å; H at 1.66 Å; nearest metal In at 3.04 Å", "from_the_defect_Å": 1.66, "in_the_perfect_film": "O at 1.84, 1.85, 1.86, 2.01 and 2.21 Å; nearest metal In at 3.06 Å", "moved_from_there_Å": 0.13, "in_the_perfect_film_in_r²SCAN": {"C_Q_MHz": 19.2, "η": 0.71}, "C_Q_MHz": {"r²SCAN": 15.9, "LAK": 16.3, "HSE06": 16.3}, "η": {"r²SCAN": 0.65, "LAK": 0.64, "HSE06": 0.68}}], "other_atoms_within_4_Å": {"columns": "the atom (and its neighbours), its distance from the defect in Å, C_Q in MHz in the perfect film in r²SCAN, the same here in r²SCAN, LAK and HSE06, and η here in r²SCAN", "rows": ["O 87 (In3) 1.93 -5.06 -4.45 -4.17 -4.70 0.94", "In 16 (5 O and 1 H, was 6 O) 2.10 -166 -152 -151 -165 0.76", "In 32 (4 O, was 5 O) 2.51 220 252 248 265 0.49", "Zn 68 (5 O, was 4 O) 2.52 26.2 17.1 17.6 -17.5 0.96", "O 96 (In3Ga) 2.65 1.73 -1.98 -1.72 -2.19 0.38", "O 81 (In3Ga) 2.70 -2.74 -2.80 -2.61 -2.95 0.12", "In 51 (5 O) 2.78 285 133 131 141 0.95", "O 168 (In3Zn) 2.80 3.04 3.61 3.35 3.87 0.54", "In 24 (5 O, was 6 O) 2.81 -298 264 261 278 0.65", "O 156 (In3Zn) 2.81 1.27 1.08 0.97 -1.25 0.97", "O 74 (In3Ga) 2.94 -2.24 -2.78 -2.62 -2.92 0.18", "O 78 (In4) 2.94 2.20 -2.54 -2.39 -2.64 0.69", "O 82 (In3) 2.98 3.22 3.77 3.41 4.05 0.27", "In 5 (6 O, was 5 O) 2.98 -184 -202 -200 -213 0.91", "In 2 (5 O) 3.00 177 -242 -239 -256 0.27", "In 41 (6 O) 3.02 -235 -162 -160 -172 0.47", "O 160 (In2Zn) 3.05 3.43 3.56 3.22 3.78 0.48", "O 104 (In2Ga) 3.12 4.71 4.78 4.33 5.12 0.06", "O 75 (In2GaZn) 3.26 -2.46 2.59 2.44 2.71 0.74", "O 139 (In2GaZn) 3.33 -1.18 2.04 1.74 2.26 0.75", "O 122 (In3Zn) 3.33 1.02 1.81 1.72 1.93 0.36", "O 130 (In4) 3.33 1.41 1.49 -1.44 1.59 0.98", "O 77 (In4) 3.37 -1.01 0.48 0.45 0.53 0.67", "In 22 (5 O) 3.43 162 167 164 177 0.95", "O 120 (In4) 3.44 -3.19 -3.19 -3.04 -3.33 0.10", "O 129 (In3Zn) 3.49 3.22 3.35 3.18 3.48 0.73", "O 105 (In3) 3.55 3.42 3.64 3.39 3.81 0.86", "O 124 (In3) 3.73 5.20 5.75 5.32 6.07 0.62", "Zn 71 (4 O) 3.82 30.3 26.7 27.2 27.2 0.62", "In 31 (5 O, was 6 O) 3.85 -295 250 248 265 0.96", "O 163 (In3Zn, was In4) 3.85 -1.85 -2.15 -2.08 -2.29 0.50"]}, "run_times": ["r²SCAN ground state, with core levels and field gradients, in VASP, 2 runs (177 to 178 atoms): 600 to 959 s each on 16 vCPUs (AMD EPYC, Intel Xeon).", "LAK ground state, with core levels and field gradients, in VASP (178 atoms): 1,403 s on 16 vCPUs (AMD EPYC).", "HSE06 ground state, with core levels and field gradients, in VASP (178 atoms): 3,842 s on 16 vCPUs (AMD EPYC)."]}